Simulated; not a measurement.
{"formula": "Mg3Ir3Si8", "space_group": "F-43m", "property": "shifts of the vibrations at Γ with pressure", "method": {"name": "harmonic modes at Γ, from force constants by perturbation theory in r²SCAN, in cells with 2% less and more volume, with the shape and atoms relaxed", "program": "The DFT code, with our own scripts for the modes and their slopes", "known_error": "In our only test on a metal, Sb, the slope was nearly twice the measured one, while in 14 insulators without moments, half of 62 measured slopes, all under 10 cm⁻¹ per GPa, were met within 0.4."}, "notes": ["A Grüneisen parameter is −d ln ν/d ln V, and a slope is that times the frequency over the bulk modulus, both at zero pressure and 0 K.", "In our tests, two codes' Grüneisen parameters differed by up to 0.15 for lines above 170 cm⁻¹, and mostly by up to 0.4 for those from 90 to 150, and none under 90 was compared. For a line near 90 cm⁻¹ that pressure softens fast, they were −5.9 and −4.4.", "In our tests on 20 non-magnetic metals in r²SCAN, 1.5 times the k-points along each axis changed the highest line's Grüneisen parameter by 3% or less in 18, and by 10 and 14% in the other two.", "The k-points can move a metal's low modes far: in our tests a denser mesh raised one by half in one metal, and made a large imaginary one real in another.", "The values leave out spin–orbit coupling."], "caution": "Some of these results are doubtful; see the notes after them.", "values": {"highest_mode_slope_cm-1_per_GPa": 4.7, "highest_mode_gruneisen_parameter": 1.44, "least_gruneisen_parameter_of_modes_from_50_cm-1": 0.5, "modes": [{"frequency_cm-1": 110, "symmetry": "T1", "allowed_in": "neither Raman nor infrared", "gruneisen_parameter": 0.6, "slope_cm-1_per_GPa": 0.5, "kinetic_energy_and_motion": "Ir 86%"}, {"frequency_cm-1": 115, "symmetry": "E", "allowed_in": "Raman", "gruneisen_parameter": 1.0, "slope_cm-1_per_GPa": 0.9, "kinetic_energy_and_motion": "Ir 90%"}, {"frequency_cm-1": 122, "symmetry": "T1", "allowed_in": "neither Raman nor infrared", "gruneisen_parameter": 0.5, "slope_cm-1_per_GPa": 0.5, "kinetic_energy_and_motion": "Ir 87%"}, {"frequency_cm-1": 123, "symmetry": "T2", "allowed_in": "Raman and infrared", "gruneisen_parameter": 2.3, "slope_cm-1_per_GPa": 2.1, "kinetic_energy_and_motion": "Ir 41%, Mg 41%, Si 18%"}, {"frequency_cm-1": 145, "symmetry": "T2", "allowed_in": "Raman and infrared", "gruneisen_parameter": 1.7, "slope_cm-1_per_GPa": 1.8, "kinetic_energy_and_motion": "Ir 51%, Mg 33%, Si 16%"}, {"frequency_cm-1": 150, "symmetry": "E", "allowed_in": "Raman", "gruneisen_parameter": 1.0, "slope_cm-1_per_GPa": 1.0, "kinetic_energy_and_motion": "Si 83%"}, {"frequency_cm-1": 156, "symmetry": "T2", "allowed_in": "Raman and infrared", "gruneisen_parameter": 1.3, "slope_cm-1_per_GPa": 1.5, "kinetic_energy_and_motion": "Ir 41%, Si 30%, Mg 29%"}, {"frequency_cm-1": 178, "symmetry": "A1", "allowed_in": "Raman", "gruneisen_parameter": 1.65, "slope_cm-1_per_GPa": 2.1, "kinetic_energy_and_motion": "Ir 90%"}, {"frequency_cm-1": 179, "symmetry": "T2", "allowed_in": "Raman and infrared", "gruneisen_parameter": 1.45, "slope_cm-1_per_GPa": 1.9, "kinetic_energy_and_motion": "Ir 51%, Mg 30%, Si 19%"}, {"frequency_cm-1": 182, "symmetry": "T1", "allowed_in": "neither Raman nor infrared", "gruneisen_parameter": 0.52, "slope_cm-1_per_GPa": 0.7, "kinetic_energy_and_motion": "Si 78%"}, {"frequency_cm-1": 188, "symmetry": "T2", "allowed_in": "Raman and infrared", "gruneisen_parameter": 1.08, "slope_cm-1_per_GPa": 1.5, "kinetic_energy_and_motion": "Mg 92%"}, {"frequency_cm-1": 194, "symmetry": "A1", "allowed_in": "Raman", "gruneisen_parameter": 2.73, "slope_cm-1_per_GPa": 3.9, "kinetic_energy_and_motion": "Mg 91%"}, {"frequency_cm-1": 197, "symmetry": "T2", "allowed_in": "Raman and infrared", "gruneisen_parameter": 1.27, "slope_cm-1_per_GPa": 1.8, "kinetic_energy_and_motion": "Mg 62%, Si 20%, Ir 18%"}, {"frequency_cm-1": 206, "symmetry": "T1", "allowed_in": "neither Raman nor infrared", "gruneisen_parameter": 1.4, "slope_cm-1_per_GPa": 2.1, "kinetic_energy_and_motion": "Mg 79%, Si 21%"}, {"frequency_cm-1": 220, "symmetry": "E", "allowed_in": "Raman", "gruneisen_parameter": 1.86, "slope_cm-1_per_GPa": 3.0, "kinetic_energy_and_motion": "Mg 82%, Si 17%"}, {"frequency_cm-1": 227, "symmetry": "T1", "allowed_in": "neither Raman nor infrared", "gruneisen_parameter": 1.15, "slope_cm-1_per_GPa": 1.9, "kinetic_energy_and_motion": "Si 96%"}, {"frequency_cm-1": 239, "symmetry": "T2", "allowed_in": "Raman and infrared", "gruneisen_parameter": 1.72, "slope_cm-1_per_GPa": 3.0, "kinetic_energy_and_motion": "Mg 57%, Si 42%"}, {"frequency_cm-1": 246, "symmetry": "A1", "allowed_in": "Raman", "gruneisen_parameter": 1.36, "slope_cm-1_per_GPa": 2.4, "kinetic_energy_and_motion": "Si 98%; stretches Si–Si"}, {"frequency_cm-1": 247, "symmetry": "T2", "allowed_in": "Raman and infrared", "gruneisen_parameter": 0.92, "slope_cm-1_per_GPa": 1.6, "kinetic_energy_and_motion": "Si 81%, Mg 17%"}, {"frequency_cm-1": 264, "symmetry": "T2", "allowed_in": "Raman and infrared", "gruneisen_parameter": 1.05, "slope_cm-1_per_GPa": 2.0, "kinetic_energy_and_motion": "Si 72%, Mg 19%"}, {"frequency_cm-1": 283, "symmetry": "T2", "allowed_in": "Raman and infrared", "gruneisen_parameter": 1.28, "slope_cm-1_per_GPa": 2.6, "kinetic_energy_and_motion": "Si 87%; stretches Si–Si"}, {"frequency_cm-1": 309, "symmetry": "T1", "allowed_in": "neither Raman nor infrared", "gruneisen_parameter": 1.66, "slope_cm-1_per_GPa": 3.7, "kinetic_energy_and_motion": "Si 97%; stretches Ir–Si"}, {"frequency_cm-1": 344, "symmetry": "T1", "allowed_in": "neither Raman nor infrared", "gruneisen_parameter": 1.92, "slope_cm-1_per_GPa": 4.8, "kinetic_energy_and_motion": "Si 92%; stretches Ir–Si"}, {"frequency_cm-1": 349, "symmetry": "A2", "allowed_in": "neither Raman nor infrared", "gruneisen_parameter": 1.74, "slope_cm-1_per_GPa": 4.4, "kinetic_energy_and_motion": "Si 100%; stretches Ir–Si"}, {"frequency_cm-1": 366, "symmetry": "E", "allowed_in": "Raman", "gruneisen_parameter": 2.01, "slope_cm-1_per_GPa": 5.3, "kinetic_energy_and_motion": "Si 96%; stretches Ir–Si and Si–Si"}, {"frequency_cm-1": 375, "symmetry": "T2", "allowed_in": "Raman and infrared", "gruneisen_parameter": 1.53, "slope_cm-1_per_GPa": 4.2, "kinetic_energy_and_motion": "Si 94%; stretches Ir–Si"}, {"frequency_cm-1": 390, "symmetry": "T1", "allowed_in": "neither Raman nor infrared", "gruneisen_parameter": 1.73, "slope_cm-1_per_GPa": 4.9, "kinetic_energy_and_motion": "Si 92%; stretches Ir–Si"}, {"frequency_cm-1": 390, "symmetry": "T2", "allowed_in": "Raman and infrared", "gruneisen_parameter": 2.0, "slope_cm-1_per_GPa": 5.6, "kinetic_energy_and_motion": "Si 96%; stretches Si–Si and Ir–Si"}, {"frequency_cm-1": 393, "symmetry": "E", "allowed_in": "Raman", "gruneisen_parameter": 1.59, "slope_cm-1_per_GPa": 4.5, "kinetic_energy_and_motion": "Si 96%; stretches Ir–Si"}, {"frequency_cm-1": 412, "symmetry": "A1", "allowed_in": "Raman", "gruneisen_parameter": 1.99, "slope_cm-1_per_GPa": 5.9, "kinetic_energy_and_motion": "Si 100%; stretches Si–Si"}, {"frequency_cm-1": 418, "symmetry": "T2", "allowed_in": "Raman and infrared", "gruneisen_parameter": 1.73, "slope_cm-1_per_GPa": 5.2, "kinetic_energy_and_motion": "Si 97%; stretches Ir–Si and Si–Si"}, {"frequency_cm-1": 420, "symmetry": "A1", "allowed_in": "Raman", "gruneisen_parameter": 0.89, "slope_cm-1_per_GPa": 2.7, "kinetic_energy_and_motion": "Si 99%; stretches Si–Si"}, {"frequency_cm-1": 453, "symmetry": "E", "allowed_in": "Raman", "gruneisen_parameter": 1.44, "slope_cm-1_per_GPa": 4.7, "kinetic_energy_and_motion": "Si 100%; stretches Ir–Si"}], "bulk_modulus_GPa": 138}, "structure": {"cell": {"a": 12.202}, "sites": [["Mg", "4a", 0, 0, 0], ["Mg", "4c", 0.25, 0.25, 0.25], ["Mg", "16e", 0.6495, 0.6495, 0.6495], ["Ir", "24f", 0.2552, 0, 0], ["Si", "16e", 0.4265, 0.4265, 0.4265], ["Si", "48h", 0.18, 0.18, 0.0302]], "relaxed_in": "r²SCAN", "starting_structure": "a calculated one from the Materials Project"}, "ground_state": {"method": "r²SCAN", "program": "dft", "energy_above_hull_meV_per_atom": 3, "magnetic_order": "none"}, "notes_on_the_results": {"notes": ["If it's really a metal, free electrons largely hide the infrared lines.", "A separate calculation of its harmonic spectrum, by frozen waves, found no imaginary mode at its own wavevectors.", "The remaining notes are on the crystal's structure and ground state.", "The ground state's Fermi level lies about 0.4 eV below a gap of about 0.5 eV, with 2 holes between them for every 28 atoms."]}, "run_times": {"this_property": ["r²SCAN relaxation in a fixed cell, 3 runs (28 atoms, 6×6×6 k-mesh): from 25 s (4 steps) to 38 s (5 steps) on 16 vCPUs (AMD EPYC), summing to 92 s.", "r²SCAN DFPT Γ-point phonons with their ground state, 3 runs (28 atoms, 6×6×6 k-mesh): 40 to 54 min each on 16 vCPUs (AMD EPYC), summing to 2.2 h.", "Together these used 36 vCPU-hours."]}}